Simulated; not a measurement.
{"formula": "BaTiF6", "space_group": "R-3", "property": "relaxed structure and formation energy", "method": {"name": "r²SCAN", "program": "dft", "known_error": "On oxides and halides in our tests, it missed measured formation enthalpies by 0.07 eV per atom and volumes by 1% on average. Its competing phases and elements may have used any of our builds. Put on one zero, their energies agreed within 0.13 meV per atom in nine of ten, but about one magnetic run in fifty ended in another state."}, "notes": ["The hull is built from a list of measured and predicted phases of these elements, in the same method. Most of those were relaxed by a learned potential and then loosely by DFT, which in a few left the potential's cell as it was.", "In our tests the cohesive energies of 22 transition metals missed by 0.4 eV per atom on average, and a compound carries its elements' errors in proportion.", "The formation energy is relative to bcc Ba, ω-Ti (lower in r²SCAN than its usual form) and F₂ molecules.", "The gap of a halide in r²SCAN is typically 25 to 35% too narrow, by our tests."], "values": {"formation_energy_eV_per_atom": -3.914, "energy_above_hull_meV_per_atom": 59, "cohesive_energy_eV_per_atom": 5.41, "band_gap_eV": 5.55, "gap_is_direct": false, "least_direct_gap_eV": 5.57, "density_g_per_cm3": 3.82, "volume_Å3_per_atom": 16.27, "magnetic_order": "none", "dimensions_of_bonding": 3, "is_polar": false, "nearest_neighbours_Å": {"Ti–F": 1.87, "Ba–F": 2.64}, "neighbours": {"Ba": "6 F at 2.64 Å [BaF₆ octahedron; 6 more F at 3.55 Å]", "Ti": "6 F at 1.87 Å [TiF₆ octahedron]", "F": "1 Ti at 1.87 Å and 1 Ba at 2.64 Å"}, "lowest_mixture_of_other_formulas": [{"formula": "BaTi2F10", "space_group": "C2/c", "share_of_atoms": 0.812, "formation_energy_eV_per_atom": -3.806, "structure_is_by_analogy": true}, {"formula": "BaF2", "space_group": "Fm-3m", "share_of_atoms": 0.188, "formation_energy_eV_per_atom": -4.183, "structure_is_from": "the Materials Project"}], "energy_above_that_mixture_meV_per_atom": -37}, "structure": {"cell": {"a": 5.424, "c": 15.322}, "sites": [["Ba", "3a", 0, 0, 0], ["Ti", "3b", 0, 0, 0.5], ["F", "18f", 0.0568, 0.304, 0.4287]], "relaxed_in": "r²SCAN", "before_relaxation": {"source": "a calculated one from the Alexandria database", "space_group": "R-3", "cell": {"a": 5.654, "c": 15.687}, "sites": [["Ba", "3a", 0, 0, 0], ["Ti", "3b", 0, 0, 0.5], ["F", "18f", 0.0224, 0.2827, 0.4298]]}}, "notes_on_the_results": {"notes": ["DFT reaches this structure both by itself and after a learned potential has taken the relaxation's first steps. No distortion of lower symmetry was looked for, except any that an order of spins or orbitals brings, so the crystal may be unstable against one.", "Through its 6 F, Ba shares corners with 6 Ti. Through its 6 F, Ti shares corners with 6 Ba.", "The crystal lies 59 meV per atom above another structure of this formula, one from the Materials Project in space group R-3m. That structure has a formation energy of −3.973 eV per atom and 14.3 Å³ per atom, and is listed with 8 atoms in its primitive cell. On its own mesh of k-points, that structure's gap is 5.0 eV in r²SCAN. The Materials Project or the COD lists a sample in that space group.", "No moments survive from a start with parallel spins.", "The band gap is indirect, from the zone-boundary point k = (0, 0, 1.5) to the zone-boundary point k = (0, 0.5, 1). The least direct gap lies at a point near k = (0.32, −0.21, 0.62). Here k is in the reciprocal axes of the conventional cell."]}, "run_times": {"relaxation_and_ground_state": ["The learned potential PET-MAD, first guess at the structure, which DFT may not use (8 atoms): 17 s on 4 vCPUs (Intel Xeon).", "r²SCAN single point, 3 runs (8 atoms): from 7 s (4×4×4 k-mesh, spin-polarised) to 12 s (7×7×7 k-mesh) on 4 vCPUs (Intel Xeon), summing to 27 s.", "r²SCAN relaxation, 2 runs (8 atoms): 11 s (81 k-points, 5 steps) and 13 s (50 k-points, 7 steps) on 4 vCPUs (Intel Xeon).", "r²SCAN single point with band energies, 3 runs (8 atoms, 81 k-points): from 10 s (bands at 19 k-points) to 15 s (bands at 69 k-points) on 4 vCPUs (Intel Xeon), summing to 39 s.", "Together these used 7.1 vCPU-minutes."]}}